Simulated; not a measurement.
{"formula": "MgZn3Se4", "space_group": "P-43m", "property": "a dopant's or impurity's charge states, levels and formation energy", "of": {"defect": "Zr on Mg's site"}, "series": ["Guests on Mg's site in MgZn3Se4 (P-43m)", "Zr on Mg's site in different crystals"], "results": {"r²SCAN": {"method": {"name": "r²SCAN supercell at one k-point, searched from several starting structures in PBEsol, corrected for its size, and set against HSE06's band edges, with the energies of the states that are stable or nearly so from a larger supercell of 96 atoms", "program": "VASP 6.6.1 for the supercells and the alignment of the band edges, and our DFT code for the host's permittivities, gap in HSE06 and competing phases, with our own scripts for the search, the relaxations and the size correction", "known_error": "As it's run here, against 33 measured levels of 4d and 5d metals on a site (21 in Si or Ge), this method was 0.18 eV off on average, or 14% of the gap (35% at worst), and mostly too high, where guessing mid-gap is 26% off. Any that it didn't find in the gap (5) count as at its edge. That passed our mark. The tests of the method as it's run here weren't blind: the calculation, and our rules for which values count, were refined after results on those cases had been seen, though nothing was fitted to them. Formation energies were checked only for 8 interstitial 3d metals in Si, and were 0.43 eV (16%) from measured ones on average, and mostly too low.", "formation_energies": "They are VASP's, all lowered by 0.03 eV, which is our DFT code's difference from it on single points at a charge of +2, each with its own elements. That is because VASP's PAW files here are lighter."}, "values": {"host_band_gap_in_HSE06_eV": 2.64, "stable_charges": [2, 1, 0], "transition_levels": [{"charges": "+2/+1", "above_valence_band_eV": 1.57, "below_conduction_band_eV": 1.07}, {"charges": "+1/0", "above_valence_band_eV": 2.37, "below_conduction_band_eV": 0.27}], "formation_energy_with_fermi_level_at_valence_band_top_eV": {"+2": -1.54, "+1": 0.03, "0": 2.39, "-1": 5.59}, "formation_energy_with_fermi_level_in_mid_gap_eV": 1.09, "growth_for_these_energies": {"favours_the_defect": "most", "chemical_potentials_from_elements_at_0_K_eV": {"Zr": -1.49, "Mg": -1.28}, "in_equilibrium_with": ["the phases into which the crystal would decompose, in its place", "solid Zr₅Zn₃₉ from the Materials Project", "solid ZnSe from the Materials Project", "solid MgSe from the Materials Project", "solid Zr₂Se₃ (structure by analogy)"]}, "unpaired_electrons": {"+2": 0, "+1": 1, "0": 2}, "capture_of_a_carrier": {"charge_before": 1, "captures": "hole", "zero_phonon_line_eV": 1.57, "relaxation_energy_eV": 0.33, "mean_phonon_energy_meV": 24, "huang_rhys_factor": 13.7, "classical_barrier_to_nonradiative_capture_eV": 1.19, "emission_peak_if_radiative_eV": 1.24, "emission_width_at_300_K_eV": 0.32}}, "bader_charges": {"method": "Bader's partition of r²SCAN's density in our DFT code, on VASP's structures and spins, in units of e. They are usually much smaller than formal charges.", "by_the_cell's_charge": {"+2": {"guest": 2.02, "atom_that_it_replaces": 1.64, "nearest_neighbours": [{"element": "Se", "count": 4, "mean_charge": -0.93, "in_the_perfect_crystal": -1.04}]}, "+1": {"guest": 1.75, "atom_that_it_replaces": 1.64, "nearest_neighbours": [{"element": "Se", "count": 4, "mean_charge": -0.95, "in_the_perfect_crystal": -1.04}]}, "0": {"guest": 1.41, "atom_that_it_replaces": 1.64, "nearest_neighbours": [{"element": "Se", "count": 4, "mean_charge": -0.96, "in_the_perfect_crystal": -1.04}]}}}, "second_code": {"method": "Our DFT code repeated the stable states in r²SCAN as single points on VASP's structures and spins, with its own PAW files and its own energies of the elements. It then searched each for a lower electronic state, with the spin free and the atoms held. The structures, the band edges, any change in a larger supercell and any hydrogen-like estimate are taken from the first calculation, so those aren't checked.", "levels_above_valence_band": {"(+2/+1)": {"VASP_eV": 1.57, "dft_eV": 1.57, "difference_as_percent_of_the_gap": 0.1}, "(+1/0)": {"VASP_eV": 2.37, "dft_eV": 2.37, "difference_as_percent_of_the_gap": 0.2}}, "formation_energy_from_the_elements_in_mid_gap": {"VASP_eV": 0.92, "dft_eV": 0.89, "difference_as_percent": -3.3}, "search_by_charge": {"+2": "It found no state more than 0.05 eV lower.", "+1": "It found no state more than 0.05 eV lower.", "0": "It found no state more than 0.05 eV lower."}}, "g0w0": {"method": "Our DFT code ran G₀W₀ from r²SCAN, without spin–orbit coupling, on the host's own cell, with a k-mesh of 3×3×3, and on the defect's closed shells, with the supercell's 48 sites and one k-point. A closed shell's quasiparticle gives the level with the atoms held, and our own code corrects that for the cell's size, taking its charge as a point. VASP's energy of the relaxation that follows is added where an electron leaves, and subtracted where one arrives. A level that takes several electrons at once is the mean of its steps. These levels weren't converged in the cell's size or checked against measurements, and a d or f level can depend strongly on the functional from which G₀W₀ starts.", "host's_gap_eV": 3.07, "levels": {"(+2/+1)": {"r²SCAN's_level_as_percent_of_HSE06's_gap": 60, "G₀W₀'s_level_above_its_valence_band_eV": 1.9, "as_percent_of_its_gap": 62, "steps": [{"from_charge": 2, "to_charge": 1, "G₀W₀'s_level_with_the_atoms_held_eV": 2.17, "r²SCAN's_relaxation_energy_eV": 0.28, "change_in_a_larger_supercell_eV": 0.01}]}}}}, "HSE06": {"method": {"name": "HSE06 supercell at one k-point, with the atoms relaxed from where r²SCAN left them after a search in PBEsol, and corrected for its size, with r²SCAN's changes of energy in a larger supercell of 96 atoms", "program": "Our DFT code, after the semilocal runs in VASP 6.6.1, with our own scripts for the search, the relaxations and the size correction", "known_error": "As it's run here, against 33 measured levels of 4d and 5d metals on a site (21 in Si or Ge), this method was 0.12 eV off on average, or 10% of the gap (32% at worst), and mostly too high, where guessing mid-gap is 26% off. Any that it didn't find in the gap (6) count as at its edge. That passed our mark. The tests of the method as it's run here weren't blind: the calculation, and our rules for which values count, were refined after results on those cases had been seen, though nothing was fitted to them."}, "values": {"host_band_gap_eV": 2.64, "stable_charges": [2, 1, 0], "transition_levels": [{"charges": "+2/+1", "above_valence_band_eV": 1.48, "below_conduction_band_eV": 1.16}, {"charges": "+1/0", "above_valence_band_eV": 2.42, "below_conduction_band_eV": 0.22}], "capture_of_a_carrier": {"charge_before": 1, "captures": "hole", "zero_phonon_line_eV": 1.48, "relaxation_energy_eV": 0.33, "mean_phonon_energy_meV": 24, "huang_rhys_factor": 13.7, "classical_barrier_to_nonradiative_capture_eV": 0.99, "emission_peak_if_radiative_eV": 1.15, "emission_width_at_300_K_eV": 0.32}}}, "DD-RSH-CAM": {"method": {"name": "DD-RSH-CAM supercell at one k-point, with the atoms relaxed from where r²SCAN left them after a search in PBEsol, and corrected for its size, with r²SCAN's changes of energy in a larger supercell of 96 atoms", "program": "Our DFT code, after the semilocal runs in VASP 6.6.1, with our own scripts for the search, the relaxations and the size correction", "known_error": "As it's run here, against 31 measured levels of 4d and 5d metals on a site (21 in Si or Ge), this method was 0.17 eV off on average, or 13% of the gap (32% at worst), and mostly too high, where guessing mid-gap is 25% off. Any that it didn't find in the gap (6) count as at its edge. That passed our mark. It gave no value for 2 more. The tests of the method as it's run here weren't blind: the calculation, and our rules for which values count, were refined after results on those cases had been seen, though nothing was fitted to them."}, "values": {"host_band_gap_eV": 3.37, "stable_charges": [2, 1, 0], "transition_levels": [{"charges": "+2/+1", "above_valence_band_eV": 1.8, "below_conduction_band_eV": 1.58}, {"charges": "+1/0", "above_valence_band_eV": 2.77, "below_conduction_band_eV": 0.61}], "capture_of_a_carrier": {"charge_before": 1, "captures": "hole", "zero_phonon_line_eV": 1.8, "relaxation_energy_eV": 0.36, "mean_phonon_energy_meV": 25, "huang_rhys_factor": 14.4, "classical_barrier_to_nonradiative_capture_eV": 1.4, "emission_peak_if_radiative_eV": 1.43, "emission_width_at_300_K_eV": 0.34}}}}, "agreement": "The functionals r²SCAN, HSE06 and DD-RSH-CAM agree that this defect can turn positive (a donor level), and that it is stable at a charge of +2, +1 and 0. A level counts here however deep it is, and needn't dope the crystal. Of the levels that can be compared, (+1/0) differs most: r²SCAN, HSE06 and DD-RSH-CAM put it 90%, 92% and 82% of the way up their gaps, and differ by 10% of the gap. These results aren't independent: the hybrids start from r²SCAN's structures and spins, or from each other's, and try no other charge, and r²SCAN takes HSE06's band edges.", "formation_energy_from_the_elements_in_mid_gap": {"about": "The guest comes from its element at 0 K, and any atom that it replaces returns to its own, so no compound limits their chemical potentials. The Fermi level is in the middle of HSE06's gap, and each method has its own lowest charge there. The elements have r²SCAN's structures and magnetic orders in each method, but for weak moments and moves worth under 0.05 eV, and any change that r²SCAN found in a larger supercell is added in each. Unless it's noted otherwise, the r²SCAN and rev-vdW-DF2 values are VASP's, shifted by our DFT code's difference from it on single points in r²SCAN. The HSE06 value comes from the same code and supercells as its levels, with no dispersion forces. The rev-vdW-DF2 value comes from single points in VASP on r²SCAN's structures and spins, at each charge within 0.5 eV of the lowest in r²SCAN. HSE06's and rev-vdW-DF2's formation energies haven't been checked against measurements. HSE06's value rests on elemental Zr, and a hybrid is poorly suited to a metal with partly filled d bands.", "r²SCAN": {"program": "VASP, shifted towards our DFT code", "charge": 2, "energy_eV": 0.89}, "HSE06": {"program": "our DFT code", "charge": 2, "energy_eV": 0.89, "by_charge_with_fermi_level_at_valence_band_top_eV": {"+2": -1.75, "+1": -0.27, "0": 2.15}}, "rev-vdW-DF2": {"program": "VASP, shifted towards our DFT code", "charge": 2, "energy_eV": 1.02}, "agreement": {"on_the_sign": "they agree", "spread_eV": 0.13, "spread_as_percent_of_the_mean_size": 14}}, "explaining_quantities": {"about": "These are for the first supercell, and the charges that came out stable, except those whose energy is only an estimate. Each functional relaxes from the last one's structure, and stops once it's predicted to gain under 8 meV more (16 in r²SCAN, after its first step), so distances may be a few hundredths of an Å off its own minimum, or still the last one's. One k-point can split bonds that should be equal, by as much as 6% for a soft centre in a narrow gap, and so a splitting of that size doesn't show a real distortion. A guest's move off its site may be false too. Orbitals are Kohn–Sham ones at the supercell's one k-point, which misses the band edges, and count from that functional's own valence-band top with no correction for the cell's charge, so they aren't transition levels. The nearest atoms needn't all be bonded.", "host_band_edges_on_r²SCAN's_structure_with_the_mean_potentials_aligned": {"r²SCAN": {"valence_band_top_eV": 0.0, "conduction_band_bottom_eV": 2.12}, "HSE06": {"valence_band_top_eV": -0.35, "conduction_band_bottom_eV": 2.29}}, "host_static_permittivity_in_r²SCAN_principal_values": [8.8, 8.8, 8.8], "r²SCAN": {"moments_and_shares": "within VASP's atomic spheres", "nearest_atoms_of_the_replaced_atom_Å": {"Se": [2.54, 2.54, 2.54, 2.54]}, "by_charge": {"+2": {"nearest_atoms_Å": {"Se": [2.55, 2.56, 2.56, 2.56]}, "guest_off_its_site_Å": 0.01, "largest_move_of_a_host_atom_Å": 0.12, "the_cell's_moment_μB": 0, "highest_filled_orbital": {"eV": -0.52, "percent_on_the_guest": 0}, "lowest_empty_orbital": {"eV": 1.83, "percent_on_the_guest": 76}}, "+1": {"nearest_atoms_Å": {"Se": [2.61, 2.61, 2.61, 2.61]}, "guest_off_its_site_Å": 0.01, "largest_move_of_a_host_atom_Å": 0.08, "the_cell's_moment_μB": 1, "moment_on_the_guest_μB": 0.66, "highest_filled_orbital": {"eV": 1.63, "percent_on_the_guest": 78}, "lowest_empty_orbital": {"eV": 2.19, "percent_on_the_guest": 78}}, "0": {"nearest_atoms_Å": {"Se": [2.65, 2.65, 2.65, 2.65]}, "guest_off_its_site_Å": 0.01, "largest_move_of_a_host_atom_Å": 0.11, "the_cell's_moment_μB": 2, "moment_on_the_guest_μB": 1.18, "highest_filled_orbital": {"eV": 2.29, "percent_on_the_guest": 79}, "lowest_empty_orbital": {"eV": 3.41, "percent_on_the_guest": 34}}}}, "HSE06": {"moments_and_shares": "Hirshfeld's and Voronoi's, in our DFT code", "nearest_atoms_of_the_replaced_atom_Å": {"Se": [2.54, 2.54, 2.54, 2.54]}, "by_charge": {"+2": {"nearest_atoms_Å": {"Se": [2.55, 2.55, 2.55, 2.55]}, "guest_off_its_site_Å": 0.01, "largest_move_of_a_host_atom_Å": 0.12, "the_cell's_moment_μB": 0, "highest_filled_orbital": {"eV": -0.55, "percent_on_the_guest": 0}, "lowest_empty_orbital": {"eV": 2.44, "percent_on_the_guest": 61}}, "+1": {"nearest_atoms_Å": {"Se": [2.59, 2.59, 2.59, 2.6]}, "guest_off_its_site_Å": 0.01, "largest_move_of_a_host_atom_Å": 0.08, "the_cell's_moment_μB": 1, "moment_on_the_guest_μB": 0.76, "highest_filled_orbital": {"eV": 1.55, "percent_on_the_guest": 65}, "lowest_empty_orbital": {"eV": 2.94, "percent_on_the_guest": 62}}, "0": {"nearest_atoms_Å": {"Se": [2.64, 2.64, 2.64, 2.64]}, "guest_off_its_site_Å": 0.01, "largest_move_of_a_host_atom_Å": 0.1, "the_cell's_moment_μB": 2, "moment_on_the_guest_μB": 1.44, "highest_filled_orbital": {"eV": 2.35, "percent_on_the_guest": 66}, "lowest_empty_orbital": {"eV": 4.0, "percent_on_the_guest": 22}}}}, "DD-RSH-CAM": {"moments_and_shares": "Hirshfeld's and Voronoi's, in our DFT code", "nearest_atoms_of_the_replaced_atom_Å": {"Se": [2.53, 2.53, 2.53, 2.53]}, "by_charge": {"+2": {"nearest_atoms_Å": {"Se": [2.52, 2.52, 2.53, 2.53]}, "guest_off_its_site_Å": 0.01, "largest_move_of_a_host_atom_Å": 0.12, "the_cell's_moment_μB": 0, "highest_filled_orbital": {"eV": -0.55, "percent_on_the_guest": 0}, "lowest_empty_orbital": {"eV": 3.08, "percent_on_the_guest": 59}}, "+1": {"no_atom_moved_in_this_functional": true, "nearest_atoms_Å": {"Se": [2.6, 2.6, 2.6, 2.6]}, "guest_off_its_site_Å": 0.01, "largest_move_of_a_host_atom_Å": 0.08, "the_cell's_moment_μB": 1, "moment_on_the_guest_μB": 0.77, "highest_filled_orbital": {"eV": 1.53, "percent_on_the_guest": 65}, "lowest_empty_orbital": {"eV": 3.56, "percent_on_the_guest": 61}}, "0": {"nearest_atoms_Å": {"Se": [2.65, 2.65, 2.65, 2.65]}, "guest_off_its_site_Å": 0.01, "largest_move_of_a_host_atom_Å": 0.12, "the_cell's_moment_μB": 2, "moment_on_the_guest_μB": 1.47, "highest_filled_orbital": {"eV": 2.38, "percent_on_the_guest": 67}, "lowest_empty_orbital": {"eV": 4.67, "percent_on_the_guest": 25}}}}}, "structure": {"host": {"relaxed_in": "r²SCAN", "relaxed_by": "our DFT code", "cell": {"a": 5.738}, "sites": [["Mg", "1a", 0, 0, 0], ["Zn", "3c", 0, 0.5, 0.5], ["Se", "4e", 0.2562, 0.2562, 0.2562]], "starting_structure": "an ordered model of a disordered alloy, made by putting other elements into a structure from the Materials Project or the Crystallography Open Database and relaxing it with the learned potential PET-OMat"}, "defect_in_r²SCAN": {"supercell_vectors_Å": [[-5.738, -5.738, 5.738], [-5.738, 5.738, 5.738], [-5.738, 0.0, -11.475]], "the_16_nearest_atoms_from_the_guest_by_charge_Å": {"+2": [["Se", -1.47, 1.48, -1.48], ["Se", 1.48, 1.48, 1.47], ["Se", -1.47, -1.48, 1.48], ["Se", 1.47, -1.47, -1.48], ["Zn", -2.91, -2.91, -0.1], ["Zn", 2.93, -2.91, 0.09], ["Zn", -2.93, 0.07, 2.93], ["Zn", 0.1, -2.93, 2.92], ["Zn", -0.06, 2.92, 2.94], ["Zn", -0.09, -2.93, -2.93], ["Zn", -2.94, 2.92, 0.05], ["Zn", 0.07, 2.92, -2.95], ["Zn", -2.93, -0.08, -2.94], ["Zn", 2.94, 0.07, -2.93], ["Zn", 2.95, 2.92, -0.06], ["Zn", 2.94, -0.08, 2.93]], "+1": [["Se", 1.51, 1.53, 1.48], ["Se", -1.5, 1.53, -1.5], ["Se", -1.49, -1.54, 1.49], ["Se", 1.5, -1.53, -1.49], ["Zn", -2.89, 0.03, 2.89], ["Zn", 2.9, 0.03, -2.9], ["Zn", 2.91, -0.04, 2.89], ["Zn", -2.91, -0.04, -2.9], ["Zn", 0.05, -2.91, 2.9], ["Zn", -0.04, -2.91, -2.91], ["Zn", -0.01, 2.91, 2.9], ["Zn", -2.92, 2.91, 0.02], ["Zn", 0.02, 2.91, -2.92], ["Zn", -2.91, -2.92, -0.04], ["Zn", 2.93, 2.91, -0.03], ["Zn", 2.92, -2.92, 0.03]], "0": [["Se", 1.53, 1.52, 1.54], ["Se", -1.53, 1.52, -1.53], ["Se", 1.52, -1.55, -1.52], ["Se", -1.52, -1.54, 1.53], ["Zn", 2.89, -0.02, -2.88], ["Zn", -2.89, -0.02, 2.89], ["Zn", 2.9, 2.88, 0.0], ["Zn", -2.9, 2.88, 0.0], ["Zn", 0.0, 2.89, -2.89], ["Zn", 0.0, 2.89, 2.9], ["Zn", -2.89, -0.02, -2.89], ["Zn", 2.89, -0.02, 2.9], ["Zn", -2.89, -2.91, 0.0], ["Zn", 0.0, -2.91, -2.89], ["Zn", 0.0, -2.91, 2.9], ["Zn", 2.89, -2.91, 0.0]]}}}, "notes": {"on all the methods": ["Charges from +2 to −4 were calculated, in a supercell of 48 atoms whose images lie 9.9 Å apart. There, at one mean-value k-point, away from Γ, VASP relaxed 52 defect structures with PBEsol, and then, with r²SCAN, the best at each charge that the defect held. A relaxation stops, often at its first step in the second functional, once it is predicted to gain under 4 meV more in the first or 8 meV in the second (16 after its first step), and that gain is counted. One that runs out of steps may have up to 50 meV left. The size correction (after Kumagai and Oba) uses a static permittivity of 8.8. Of the structures in PBEsol, 12 began from random distortions, at charges of +2, +1 and 0. Where PBEsol left other forms near the best there, the lowest few were relaxed in r²SCAN too. Last, six in PBEsol began from the best structure of a nearby charge. That stage found no clearly lower state that is counted.", "Only the nearest neighbours are listed, so longer bonds may be left out.", "Every value leaves out spin–orbit coupling, which in r²SCAN narrows the host's gap by 0.12 eV (6%).", "The host was relaxed with its symmetry kept. On a coarser k-mesh that both codes took, VASP's gap with the supercell's PAW files differs from our DFT code's in HSE06 by −0.017 eV (−0.7%), and in DD-RSH-CAM by −0.040 eV (−1.2%).", "DD-RSH-CAM's share of exact exchange comes from the electronic permittivity in r²SCAN, and wasn't made self-consistent. Fitted to the screening in the random-phase approximation on r²SCAN's bands, its inverse range is 1.21 Å⁻¹.", "The search can still miss a lower structure. In 91 settled defects of a random sample, twelve further random starting structures at each charge that they held lowered the least energy at some Fermi level by over 0.1 eV in 11, in r²SCAN's first supercell. The median of those falls was 0.4 eV (17% of the gap), and the largest 1.9 eV. Counting unstable charges too, 27 of 424 states fell by over 0.1 eV. This record's values include no such further random structures.", "To scale any error here, 0.1 eV is 3.8% of this crystal's gap in HSE06. The tests and other runs of ours that the methods' notes cite mostly used earlier builds of the programs."], "on r²SCAN": ["Aligned by the mean electrostatic potential, HSE06's valence-band top lies 0.35 eV below r²SCAN's, and its conduction-band bottom 0.17 eV above r²SCAN's, whose gap is 2.12 eV with the supercell's settings. Unless it is said below, a deep level stays put while those edges move, so its depth changes by that edge's shift.", "With r²SCAN, VASP also relaxed the states that are stable or nearly so in a larger supercell, of 96 atoms whose images lie 14.1 Å apart, and corrected them likewise. That changed their energies by −0.04 eV at +2, −0.03 eV at +1 and −0.04 eV at 0. The results include those changes, while the structures and the relaxation that follows a capture are the first cell's. Any other charge takes the change of the nearest one that was repeated. Counting from the valence-band top, the first cell alone gave (+2/+1) at 1.56 eV; (+1/0) at 2.38 eV.", "At a charge of +2, it has 4 Se at 2.56 Å, where Mg had 4 Se at 2.55 Å. At a charge of +1, with one unpaired electron and 86% of the atoms' spin on one Zr, it has 4 Se at 2.61 Å, where Mg had 4 Se at 2.55 Å. At a charge of 0, with two unpaired electrons and 84% of the atoms' spin on one Zr, it has 4 Se at 2.65 Å, where Mg had 4 Se at 2.55 Å.", "These energies put the crystal 14 meV per atom above its competing phases of other formulas, which is within the functional's error, so it is taken as level with them, which narrows the chemical potentials' range or fixes them.", "At a charge of +1 the defect can capture a hole from the valence-band top, which frees 1.57 eV. The atoms then move, by 2.1 amu^½ Å in mass-weighted distance, and give 0.33 eV to phonons, so the emission peaks at 1.24 eV. Of that relaxation, 0.14 eV is the correction for the cell's size, mostly for the ions' polarisation beyond it. The motion and its forces are only those within the cell. By the forces that set off that motion, the phonons' mean energy is 24 meV, and so the Huang–Rhys factor is 14. That makes the band 0.21 eV wide at half its height in the cold, and 0.32 eV at 300 K. The two states' parabolas cross 1.2 eV up, which is the classical barrier to capture without light. Any error in HSE06's gap passes into these energies. Stiff modes rule the phonons' mean energy, so the Huang–Rhys factor is a lower bound. This isn't the light of a transition within Zr's own d or f shells, which wasn't calculated. In our tests of an earlier version of this method in GaN, emission peaks were 0.15 to 0.9 eV too low, or 4 to 26% of its gap.", "At a charge of −4 at least one starting structure didn't settle, or moved atoms too far out for this cell, and is left out. Where Zr has a partly filled d or f shell, its levels are less sure, since r²SCAN misplaces such a shell.", "With the Fermi level at the valence-band top, the formation energy is 8.86 eV at a charge of −2, 12.60 eV at −3 and 17.07 eV at −4. By these runs those charges are never stable, and in a larger cell the defect may not keep them.", "With the Fermi level less than 0.77 eV above the valence-band top its energy is below zero, so it would form until it had pushed the Fermi level back.", "HSE06 often makes so wide a gap too narrow, by a few tenths of an eV or, in the widest, by over 2 eV, so levels may lie further from one edge or both than is given, and one just inside the true gap may be missed. The edges' error also passes into the formation energies of charged states, and of those with a shallow or localised carrier.", "The chemical potentials rest on energies at 0 K in r²SCAN, by our DFT code, of the elements, the host and any competing phases, each relaxed within its symmetry and searched for lower magnetic states in small cells. Those phases were picked from lists of known and predicted crystals by earlier calculations and learned potentials' estimates, so one may have been missed. Unmeasured cells that seem to be only the host with a little of the guest weren't counted.", "The potentials depend on a compound of which our lists have no measured structure. If it isn't really so stable, the defect would usually cost less."], "on HSE06": ["Our DFT code then relaxed the perfect cell and seven of the defect's structures in HSE06, on the same lattice. The perfect cell's atoms hardly moved. The valence-band top and the gap of 2.64 eV are HSE06's by our DFT code for the crystal's own cell, whose atoms were relaxed likewise, but on a k-mesh and with its symmetry kept. That hardly changed the gap.", "At each structure's end our DFT code searched for a lower electronic state, with the net spin free. The atoms were held in that search, so it can miss a state that is lower only once they have moved. For the states that count it found none more than 0.03 eV lower.", "With r²SCAN, VASP also relaxed the states that are stable or nearly so in a larger supercell, of 96 atoms whose images lie 14.1 Å apart, and corrected them likewise. That changed their energies by −0.04 eV at +2, −0.03 eV at +1 and −0.04 eV at 0. HSE06 wasn't run in that cell, and its energies at those charges are given the same changes. Any other charge takes the change of the nearest one that was repeated.", "As the Fermi level rises through the gap, the defect's charge goes from +2 to +1, then 0. (+2/+1) lies 1.48 eV above the valence-band top and 1.16 eV below the conduction-band bottom. (+1/0) lies 2.42 eV above the valence-band top and 0.22 eV below the conduction-band bottom. No negative state was found to be stable in the gap.", "Counting from the valence-band top, the study from r²SCAN's energies, in the same gap, has (+2/+1) at 1.57 eV; (+1/0) at 2.37 eV.", "At a charge of +2, it has 4 Se at 2.55 Å, where Mg had 4 Se at 2.55 Å. At a charge of +1, with one unpaired electron and 76% of the atoms' spin on one Zr, it has 4 Se at 2.59 Å, where Mg had 4 Se at 2.55 Å. At a charge of 0, with two unpaired electrons and 72% of the atoms' spin on one Zr, it has 4 Se at 2.64 Å, where Mg had 4 Se at 2.55 Å.", "The defect's own relaxation in HSE06 gained 0.01 eV at +2, 0.00 eV at +1, 0.00 eV at 0, 0.01 eV at −1, 0.01 eV at −2, 0.02 eV at −3 and 0.02 eV at −4.", "At a charge of +1 the defect can capture a hole from the valence-band top, which frees 1.48 eV. The atoms then move, by 2.2 amu^½ Å in mass-weighted distance, and give 0.33 eV to phonons, so the emission peaks at 1.15 eV. Of that relaxation, 0.14 eV is the correction for the cell's size, mostly for the ions' polarisation beyond it. The motion and its forces are only those within the cell. By the forces that set off that motion, the phonons' mean energy is 24 meV, and so the Huang–Rhys factor is 14. That makes the band 0.21 eV wide at half its height in the cold, and 0.32 eV at 300 K. The two states' parabolas cross 0.99 eV up, which is the classical barrier to capture without light. Any error in HSE06's gap passes into these energies. Stiff modes rule the phonons' mean energy, so the Huang–Rhys factor is a lower bound. This isn't the light of a transition within Zr's own d or f shells, which wasn't calculated. This hybrid's light, as it's calculated here, wasn't checked against measurement.", "At a charge of −4 at least one starting structure didn't settle, or moved atoms too far out for this cell, and is left out. Where Zr has a partly filled d or f shell, its levels are less sure, since its starting structures and spins come from semilocal functionals, and a hybrid too can misplace such a shell.", "HSE06 often makes so wide a gap too narrow, by a few tenths of an eV or, in the widest, by over 2 eV, so levels may lie further from one edge or both than is given, and one just inside the true gap may be missed."], "on DD-RSH-CAM": ["Our DFT code then relaxed the perfect cell and eight of the defect's structures in DD-RSH-CAM, on the same lattice. The perfect cell's atoms moved by up to 0.02 Å, which gained 0.03 eV, and the defect's structures were given the same moves beforehand. The valence-band top and the gap of 3.37 eV are DD-RSH-CAM's by our DFT code for the crystal's own cell, whose atoms were relaxed likewise, but on a k-mesh and with its symmetry kept. That widened the gap by 0.01 eV. DD-RSH-CAM's share of exact exchange falls from 100% at short range to 17% at long range, which is the inverse of the crystal's electronic permittivity, and is half way between at 0.4 Å.", "At each structure's end our DFT code searched for a lower electronic state, with the net spin free. The atoms were held in that search, so it can miss a state that is lower only once they have moved. For the states that count it found none more than 0.03 eV lower.", "With r²SCAN, VASP also relaxed the states that are stable or nearly so in a larger supercell, of 96 atoms whose images lie 14.1 Å apart, and corrected them likewise. That changed their energies by −0.04 eV at +2, −0.03 eV at +1 and −0.04 eV at 0. DD-RSH-CAM wasn't run in that cell, and its energies at those charges are given the same changes. Any other charge takes the change of the nearest one that was repeated.", "As the Fermi level rises through the gap, the defect's charge goes from +2 to +1, then 0. (+2/+1) lies 1.80 eV above the valence-band top and 1.58 eV below the conduction-band bottom. (+1/0) lies 2.77 eV above the valence-band top and 0.61 eV below the conduction-band bottom. No negative state was found to be stable in the gap.", "Counting from the valence-band top, the study from r²SCAN's energies, in HSE06's gap of 2.6 eV, has (+2/+1) at 1.57 eV; (+1/0) at 2.37 eV. That puts (+2/+1) 1.07 eV and (+1/0) 0.27 eV below HSE06's conduction-band bottom.", "At a charge of +2, it has 4 Se at 2.53 Å, where Mg had 4 Se at 2.53 Å. At a charge of +1, with one unpaired electron and 77% of the atoms' spin on one Zr, it has 4 Se at 2.60 Å, where Mg had 4 Se at 2.53 Å. At a charge of 0, with two unpaired electrons and 74% of the atoms' spin on one Zr, it has 4 Se at 2.65 Å, where Mg had 4 Se at 2.53 Å.", "The defect's own relaxation in DD-RSH-CAM gained 0.00 eV at +2, 0.00 eV at +1, 0.00 eV at 0, 0.02 eV at −1, 0.06 eV at −2, 0.06 eV at −3 and 0.06 eV at −4.", "At a charge of +1 the defect can capture a hole from the valence-band top, which frees 1.80 eV. The atoms then move, by 2.2 amu^½ Å in mass-weighted distance, and give 0.36 eV to phonons, so the emission peaks at 1.43 eV. Of that relaxation, 0.14 eV is the correction for the cell's size, mostly for the ions' polarisation beyond it. The motion and its forces are only those within the cell. By the forces that set off that motion, the phonons' mean energy is 25 meV, and so the Huang–Rhys factor is 14. That makes the band 0.23 eV wide at half its height in the cold, and 0.34 eV at 300 K. The two states' parabolas cross 1.4 eV up, which is the classical barrier to capture without light. Any error in DD-RSH-CAM's gap passes into these energies. Stiff modes rule the phonons' mean energy, so the Huang–Rhys factor is a lower bound. This isn't the light of a transition within Zr's own d or f shells, which wasn't calculated. This hybrid's light, as it's calculated here, wasn't checked against measurement.", "At a charge of −4 at least one starting structure didn't settle, or moved atoms too far out for this cell, and is left out. Where Zr has a partly filled d or f shell, its levels are less sure, since its starting structures and spins come from semilocal functionals, and a hybrid too can misplace such a shell."]}, "run_times": ["HSE06 single point, with a search for lower states, in our DFT code, 2 runs (48 atoms): 113 to 154 s each on 8 vCPUs (AMD EPYC, Intel Xeon).", "HSE06 relaxation, with a search for lower states, in our DFT code, 8 runs (48 atoms): 54 to 897 s each on 8 vCPUs (AMD EPYC, Intel Xeon).", "HSE06 band edges of the host in our DFT code (8 atoms): 8 s on 16 vCPUs (AMD EPYC).", "HSE06 relaxation of the host's own cell in our DFT code (8 atoms): 14 s on 8 vCPUs (AMD EPYC).", "HSE06 band edges of the host in our DFT code (8 atoms): 13 s on 8 vCPUs (AMD EPYC).", "DD-RSH-CAM single point, with a search for lower states, in our DFT code, 2 runs (48 atoms): 109 to 151 s each on 8 vCPUs (AMD EPYC, Intel Xeon).", "DD-RSH-CAM relaxation, with a search for lower states, in our DFT code, 9 runs (48 atoms): 108 to 975 s each on 8 vCPUs (AMD EPYC, Intel Xeon).", "DD-RSH-CAM band edges of the host in our DFT code (8 atoms): 13 s on 16 vCPUs (AMD EPYC).", "DD-RSH-CAM relaxation of the host's own cell in our DFT code (8 atoms): 32 s on 8 vCPUs (Intel Xeon).", "DD-RSH-CAM band edges of the host in our DFT code (8 atoms): 18 s on 8 vCPUs (Intel Xeon).", "HSE06 single point of a reference in our DFT code, 2 runs (2 atoms): 17 to 18 s each on 8 vCPUs (AMD EPYC).", "r²SCAN single point, with a search for lower states, in our DFT code, 4 runs (48 atoms): 40 to 136 s each on 8 vCPUs (AMD EPYC, Intel Xeon).", "r²SCAN single point of a reference in our DFT code, 2 runs (2 atoms): 3 to 6 s each on 8 vCPUs (AMD EPYC).", "G₀W₀ of the host in our DFT code (8 atoms): 21 s on 16 vCPUs (Intel Xeon).", "G₀W₀ of a doped supercell in our DFT code (48 atoms): 124 s on 16 vCPUs (Intel Xeon)."]}